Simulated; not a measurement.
{"material": "amorphous Si₃N₄", "defect": "Re in place of Si", "method": "These results are calculated by density functional theory, in the hybrid HSE06 unless a key names another functional. The film is modelled by 6 periodic cells, with no surface, which were chosen from 32 for a low energy, a wide gap and few dangling bonds. First learned NEP potentials quenched them from the melt at about 20 K/ps and a chosen density, with springs against gas molecules, and the learned PET-MAD-S 1.6 annealed those. r²SCAN then aged each by keeping whichever of over 100 local disturbances lowered it, and r²SCAN+rVV10 relaxed it to zero stress. Plain r²SCAN then relaxed its atoms once more. Each site is a random Si atom of a cell. The film only relaxes about the defect, and isn't melted or annealed with it, so an impurity that was there during growth may be bonded otherwise. Our plane-wave PAW DFT code relaxed each charge at fixed volume and spin, first in r²SCAN (500 eV) from distorted starts and from the neighbouring charges' structures, and then in HSE06 (450 eV) from the best of those, and at some sites also from the bond that two holes make in the cell with nothing added, at Γ. Spin–orbit coupling and zero-point motion are left out. Charged cells have Kumagai and Oba's correction, and vertical levels that of Gake et al., both in our own code, with the film's dielectric constants from perturbation theory in r²SCAN, at Γ in one to three of its cells. A carrier that is trapped away from the defect gets a point charge of its own, even in a neutral cell. Where such a neutral has one pair and no spin, the defect's point charge is shifted by the dipole of the ions' moves. With a distant carrier the correction is rough, and can be off by more than the error stated below.", "known_error": "In our tests, mostly on vacancies, H and main-group guests in oxides and nitrides, a site's thermodynamic level in HSE06 moved by 0.05 eV in VASP at the same structures (root mean square), by 0.2 in a cell four times as large, and by 0.2 with 60% more starts, which moved a mean of six sites by 0.1. Most hardly moved, and a few by 1 eV or more. Those starts moved HSE06's vertical levels by 0.4 eV, and formation energies in both HSE06 and r²SCAN by 0.2, apart from two sites in Si₃N₄. Where we compared them, HSE06's gaps of such cells lay from about 1.5 eV under measured ones (SiO₂ and AlN) to about 1 over (Nb₂O₅), so whether a level near an edge is in a real film's gap isn't settled.", "check_against_measurements": "We found no measured level of an identified defect in an amorphous nitride. In HSE06, eleven vertical levels in amorphous oxides were 0.9 eV from measured absorption, photoemission and detrapping energies (root mean square), which misses our bar of 0.6, though an absorption also has the attraction that these leave out. The error in a change was 1.2 eV, against 2.1 for predicting none. HSE06's thermodynamic levels in two silicate glasses failed against redox potentials in melts: under 80% of pairs were in order, and changes were worse than predicting none. A melt compensates each charge and these cells don't, and the errors follow the defect's charge, by about 1 eV for each unit.", "definitions": "A level is the Fermi level at which two relaxed charges are equal in energy, whatever barrier lies between them. A vertical level keeps the atoms of its first charge, and has no attraction between electron and hole. Each method's edges are its own highest filled and lowest empty levels of the same cell with nothing added. They can be tail states, and they and the film's own traps can lie on the miscoordinated atoms that a fast quench leaves. U is the level at which a charge gains an electron less that at which it loses one. It is given only at sites where every carrier is on or beside the defect, and the spin on the Re changes in both steps with no bond between anions made or broken, so its mean needn't be the difference of the mean levels. A carrier counts as spread if under about half of it lies in a sphere of 15 atoms' volume. So small a cell can't hold a shallow, hydrogen-like state. A state with no unpaired electron is spin-restricted. Some vertical levels' final states were also tried with two unpaired electrons, of parallel or opposed spins, and the lowest that is on or beside the defect counts. Each method has its own state of each charge, which is the lowest that it found before any correction, except that one with a spread carrier has to be 0.7 eV lower to count, and one with a carrier trapped elsewhere 0.5 eV. Charges that weren't tried can be lower, as the film itself can trap further carriers. A bond is any contact within 0.45 Å of the covalent radii's sum that no third atom bridges at over 80°. But two cations, or two anions, that have two N or O neighbours in common count as bonded only if they share a filled orbital near the gap. Formation energies have the Fermi level at the method's own valence edge, and exchange atoms with hcp Re and Si. They leave out what the glass itself gained, where undoing the defect shows a gain. If the Re held all the change, its formal valence would be the charge plus 4. An atom's spin or share is that in its Voronoi cell. Where a state lists contacts between the film's cations, two that have an N or O neighbour in common appear only if they share a filled orbital near the gap. A real bond can be missing from that list.", "charges_tried": ["+3", "+2", "+1", "0", "−1"], "site": "5 of 6", "place_angstrom": [5.4, 6.75, 0.8], "bonds_of_the_Si_that_was_there_in_r2scan": "N at 1.67, N at 1.70, N at 1.70, N at 1.71 Å", "the_host_cells_atoms_by_number_of_bonds_in_r2scan": {"N": {"3": 62, "4": 2}, "Si": {"4": 46, "5": 2}}, "structure_before_relaxing_made_from_the_r2scan_host": {"lattice_angstrom": [[10.525, -0.231, 0.111], [-0.231, 10.888, -0.115], [0.111, -0.115, 10.634]], "positions_angstrom": {"N1": [6.14, 2.13, 5.63], "N2": [4.15, 8.65, 9.41], "N3": [0.0, 9.87, 6.11], "N4": [9.1, 1.1, 1.69], "N5": [2.66, 4.14, 2.03], "N6": [0.7, 3.73, 5.88], "N7": [0.6, 5.98, 2.21], "N8": [2.1, 9.37, 7.78], "N9": [10.3, 8.04, 4.06], "N10": [5.44, 8.87, 4.57], "N11": [0.12, 5.37, 7.87], "N12": [2.52, 6.54, 8.42], "N13": [10.25, 6.74, 10.46], "N14": [2.95, 8.1, 3.12], "N15": [2.86, 10.4, 5.28], "N16": [4.92, 2.4, 8.09], "N17": [0.61, 7.28, 6.35], "N18": [9.26, -0.08, 9.71], "N19": [9.66, 2.34, 9.97], "N20": [4.09, 3.38, 10.2], "N21": [3.01, 10.22, 1.38], "N22": [3.93, 6.18, 0.25], "N23": [1.98, 7.76, 0.43], "N24": [7.97, 9.68, 3.12], "N25": [8.22, 8.2, 5.68], "N26": [0.35, 0.19, 3.72], "N27": [6.12, 10.61, 1.55], "N28": [1.26, 1.12, 6.49], "N29": [5.15, 4.62, 6.05], "N30": [10.47, 2.83, 3.38], "N31": [7.03, 5.16, 3.85], "N32": [1.1, 1.26, 0.99], "N33": [8.49, 5.02, 9.68], "N34": [3.44, 2.35, 5.84], "N35": [2.41, 1.85, 3.49], "N36": [1.78, 5.57, 4.56], "N37": [8.13, 8.81, 0.47], "N38": [6.83, 9.54, 8.66], "N39": [6.42, 5.4, 0.99], "N40": [5.69, 7.95, 1.97], "N41": [5.95, 7.3, 7.39], "N42": [8.55, 3.98, 1.61], "N43": [3.24, 7.78, 5.89], "N44": [8.38, 3.35, 5.62], "N45": [6.32, 7.19, 10.03], "N46": [8.67, 6.76, 2.26], "N47": [4.72, 10.14, 7.23], "N48": [7.15, 2.58, 10.06], "N49": [4.84, 0.74, 3.73], "N50": [4.03, 1.66, 1.36], "N51": [7.44, 1.88, 3.26], "N52": [3.21, 0.65, 9.47], "N53": [7.64, 5.71, 6.67], "N54": [7.04, 10.66, 5.75], "N55": [5.97, 4.81, 8.76], "N56": [2.23, 3.36, 8.13], "N57": [9.67, 5.49, 4.77], "N58": [7.55, 1.21, 7.78], "N59": [4.93, 3.42, 3.47], "N60": [4.44, 6.27, 3.86], "N61": [1.66, 4.91, 10.36], "N62": [8.75, 7.65, 8.43], "N63": [0.15, 9.09, 1.59], "N64": [9.34, 1.27, 5.51], "Si65": [6.0, 5.54, 7.22], "Si66": [1.6, 10.38, 6.49], "Si67": [8.34, 9.19, 9.41], "Si68": [9.95, 9.41, 3.14], "Si69": [3.11, 4.68, 0.42], "Si70": [2.07, 8.8, 1.75], "Si71": [3.39, 1.04, 4.69], "Si72": [2.76, 0.76, 0.57], "Si73": [5.68, 3.25, 9.38], "Si74": [6.94, 5.61, 9.91], "Si75": [6.44, 10.62, 7.35], "Si76": [1.4, 4.75, 3.05], "Si77": [4.68, 0.23, 2.08], "Si78": [8.56, 3.54, 10.53], "Si79": [7.62, 5.35, 2.2], "Si80": [7.73, 0.42, 2.46], "Si81": [8.31, 1.43, 9.26], "Si82": [0.03, 0.45, 5.46], "Si83": [3.52, 10.02, 8.53], "Si84": [10.05, 1.04, 0.24], "Si85": [0.92, 6.4, 0.55], "Si86": [4.72, 7.88, 3.34], "Si87": [3.43, 2.38, 8.95], "Si88": [5.9, 2.08, 3.99], "Si89": [7.67, 7.37, 7.05], "Si90": [4.92, 2.91, 6.47], "Si91": [7.75, 1.63, 6.09], "Si92": [7.14, 9.31, 4.81], "Si93": [3.21, 7.25, 9.87], "Si94": [9.61, 6.15, 8.97], "Si95": [9.91, 2.84, 5.18], "Si96": [3.59, 2.8, 2.58], "Si97": [9.41, 7.81, 1.01], "Si98": [4.15, 9.3, 5.74], "Si99": [8.1, 4.95, 5.23], "Si100": [0.47, 5.53, 5.91], "Si101": [5.34, 4.91, 4.3], "Si102": [8.87, 2.61, 2.54], "Si103": [2.08, 7.7, 7.17], "Si104": [0.91, 1.52, 2.78], "Si105": [9.96, 6.51, 3.39], "Si106": [2.89, 6.87, 4.43], "Si107": [6.92, 9.07, 1.65], "Si108": [1.61, 4.97, 8.63], "Si109": [10.02, 8.13, 5.72], "Si110": [5.72, 8.21, 8.82], "Si111": [1.89, 2.71, 6.55], "Re112": [5.4, 6.75, 0.8]}}, "gap_in_hse06_ev": 4.1, "gap_in_r2scan_ev": 3.12, "levels": [{"charges": "+3/+2", "above_valence_edge_in_hse06_ev": null, "below_conduction_edge_in_hse06_ev": null, "notes_on_hse06": ["Here there is no value, as our model of point charges can't reliably place the carriers of charge +3."]}, {"charges": "+2/+1", "above_valence_edge_in_hse06_ev": -0.24, "below_conduction_edge_in_hse06_ev": 4.34, "above_valence_edge_in_r2scan_ev": -0.64, "notes_on_hse06": ["Here it lies below the valence edge, so charge +2 is at best metastable."]}, {"charges": "+1/0", "above_valence_edge_in_hse06_ev": 1.14, "below_conduction_edge_in_hse06_ev": 2.97, "above_valence_edge_in_r2scan_ev": 0.65}, {"charges": "0/−1", "above_valence_edge_in_hse06_ev": 1.64, "below_conduction_edge_in_hse06_ev": 2.46, "above_valence_edge_in_r2scan_ev": 1.06}, {"charges": "+3/+1", "above_valence_edge_in_hse06_ev": null, "below_conduction_edge_in_hse06_ev": null, "notes_on_hse06": ["Here there is no value, as our model of point charges can't reliably place the carriers of charge +3."]}], "vertical_levels": [{"from_charge": "+2", "to_charge": "+1", "above_valence_edge_in_hse06_ev": 0.54, "below_conduction_edge_in_hse06_ev": 3.57}, {"from_charge": "+1", "to_charge": "0", "above_valence_edge_in_hse06_ev": 1.72, "below_conduction_edge_in_hse06_ev": 2.39}, {"from_charge": "0", "to_charge": "+1", "above_valence_edge_in_hse06_ev": 0.55, "below_conduction_edge_in_hse06_ev": 3.55}, {"from_charge": "0", "to_charge": "−1", "above_valence_edge_in_hse06_ev": 2.98, "below_conduction_edge_in_hse06_ev": 1.12}, {"from_charge": "−1", "to_charge": "0", "above_valence_edge_in_hse06_ev": 0.66, "below_conduction_edge_in_hse06_ev": 3.45}], "u_by_charge_in_hse06_ev": {"+1": 1.37, "0": 0.51}, "states_in_hse06": [{"charge": "+3", "unpaired_electrons": 2, "carriers": "some trapped elsewhere in the film", "lowest_of_the_charges_tried_at_fermi_levels": "unknown, as one charge has no reliable energy", "bonds_of_the_added_Re": "N at 1.83, N at 1.89, N at 1.94, N at 2.12, N at 2.53 Å", "new_bonds_between_anions": ["N54–N64 at 1.46 Å"], "atoms_with_most_spin": [{"atom": "Re112", "spin": 1.43}, {"atom": "N39", "spin": 0.17, "from_the_added_atom_angstrom": 1.9, "bonds": "Si at 1.75, Si at 1.77, Re at 1.89 Å"}], "trapped_pairs": [{"what": "two holes, in a new bond", "mainly_on": [{"atom": "N54", "from_the_added_atom_angstrom": 6.5, "bonds": "N at 1.46, Si at 1.70, Si at 1.75 Å"}, {"atom": "N64", "from_the_added_atom_angstrom": 7.5, "bonds": "N at 1.46, Si at 1.69, Si at 1.71 Å"}]}], "other_minima": [{"uncorrected_energy_over_this_in_hse06_ev": 0.66, "unpaired_electrons": 2}, {"uncorrected_energy_over_this_in_hse06_ev": 0.89, "unpaired_electrons": 2}], "unpaired_electrons_tried_in_either_method": [0, 2], "starts": {"HSE06": 3, "r²SCAN": 18}, "largest_force_ev_per_angstrom": 0.014, "relaxed_positions_of_atoms_that_moved_over_0.15_angstrom": {"N4": [9.0, 0.89, 1.61], "N5": [2.99, 4.34, 2.02], "N6": [0.84, 3.86, 5.79], "N10": [5.52, 9.0, 4.68], "N14": [3.11, 8.08, 3.07], "N24": [8.14, 9.62, 3.29], "N25": [8.26, 7.97, 5.64], "N27": [6.01, 10.29, 1.46], "N28": [1.05, 1.2, 6.36], "N30": [10.22, 2.57, 3.38], "N31": [7.1, 5.08, 3.96], "N33": [8.35, 5.16, 9.88], "N36": [1.95, 5.73, 4.59], "N39": [6.36, 5.34, 1.16], "N40": [5.82, 7.72, 2.12], "N42": [8.46, 3.83, 1.69], "N44": [8.6, 3.27, 5.63], "N45": [6.29, 7.45, 10.18], "N51": [7.31, 1.56, 3.16], "N53": [7.67, 5.59, 6.81], "N54": [7.39, 10.46, 5.89], "N55": [5.85, 4.95, 8.94], "N57": [9.77, 5.29, 4.77], "N64": [8.61, 0.57, 5.65], "Si66": [1.48, 10.45, 6.43], "Si69": [3.03, 4.57, 0.27], "Si74": [6.77, 5.8, 10.14], "Si76": [1.88, 5.16, 3.03], "Si80": [7.71, 0.03, 2.38], "Si82": [-0.25, 0.44, 5.45], "Si86": [4.88, 8.08, 3.44], "Si91": [7.76, 1.92, 6.21], "Si92": [7.31, 9.18, 4.78], "Si95": [10.09, 3.42, 4.83], "Si100": [0.5, 5.59, 6.08], "Si101": [5.42, 4.83, 4.41], "Si102": [8.7, 2.34, 2.5], "Si106": [3.02, 7.01, 4.52], "Si107": [6.52, 8.67, 0.88], "Re112": [4.76, 6.14, 1.78]}}, {"charge": "+2", "unpaired_electrons": 1, "carriers": "on or beside the defect", "lowest_of_the_charges_tried_at_fermi_levels": "unknown, as one charge has no reliable energy", "formation_energy_in_r2scan_ev": 5.19, "correction_included_in_hse06_ev": 1.28, "bonds_of_the_added_Re": "N at 1.78, N at 1.86, N at 1.88, N at 2.13, N at 2.38 Å", "atoms_with_most_spin": [{"atom": "Re112", "spin": 0.71}, {"atom": "N39", "spin": 0.15, "from_the_added_atom_angstrom": 1.9, "bonds": "Si at 1.77, Si at 1.79, Re at 1.86 Å"}], "other_minima": [{"uncorrected_energy_over_this_in_hse06_ev": -0.24, "unpaired_electrons": 3, "carriers": "some trapped elsewhere in the film"}, {"uncorrected_energy_over_this_in_hse06_ev": -0.24, "unpaired_electrons": 1, "carriers": "some trapped elsewhere in the film"}, {"uncorrected_energy_over_this_in_hse06_ev": 0.14, "unpaired_electrons": 1}], "unpaired_electrons_tried_in_either_method": [1, 3], "starts": {"HSE06": 5, "r²SCAN": 20}, "largest_force_ev_per_angstrom": 0.01, "relaxed_positions_of_atoms_that_moved_over_0.15_angstrom": {"N10": [5.5, 8.9, 4.75], "N22": [3.83, 6.08, 0.16], "N24": [8.13, 9.76, 3.34], "N27": [6.08, 10.47, 1.43], "N33": [8.36, 5.18, 9.86], "N39": [6.34, 5.36, 1.15], "N40": [5.79, 7.96, 2.18], "N41": [5.97, 7.31, 7.54], "N45": [6.14, 7.41, 10.4], "N51": [7.4, 1.71, 3.2], "N55": [5.84, 4.98, 8.93], "N60": [4.47, 6.24, 3.63], "Si69": [2.93, 4.49, 0.38], "Si74": [6.8, 5.78, 10.11], "Si80": [7.76, 0.19, 2.44], "Si86": [4.77, 8.07, 3.52], "Si107": [6.55, 8.84, 0.94], "Re112": [4.89, 6.44, 1.54]}}, {"charge": "+1", "unpaired_electrons": 2, "carriers": "on or beside the defect", "lowest_of_the_charges_tried_at_fermi_levels": "unknown, as one charge has no reliable energy", "formation_energy_in_r2scan_ev": 4.55, "correction_included_in_hse06_ev": 0.45, "bonds_of_the_added_Re": "N at 1.81, N at 1.89, N at 1.93, N at 2.10 Å", "atoms_with_most_spin": [{"atom": "Re112", "spin": 1.44}, {"atom": "N39", "spin": 0.15, "from_the_added_atom_angstrom": 1.9, "bonds": "Si at 1.75, Si at 1.77, Re at 1.89 Å"}], "other_minima": [{"uncorrected_energy_over_this_in_hse06_ev": 0.23, "unpaired_electrons": 0}], "unpaired_electrons_tried_in_either_method": [0, 2], "starts": {"HSE06": 2, "r²SCAN": 21}, "largest_force_ev_per_angstrom": 0.02, "relaxed_positions_of_atoms_that_moved_over_0.15_angstrom": {"N10": [5.49, 8.92, 4.7], "N22": [3.85, 6.02, 0.18], "N24": [8.15, 9.75, 3.34], "N27": [6.05, 10.36, 1.46], "N33": [8.33, 5.18, 9.86], "N39": [6.35, 5.37, 1.14], "N40": [5.7, 7.79, 2.11], "N45": [6.28, 7.48, 10.21], "N51": [7.38, 1.67, 3.17], "N55": [5.83, 4.98, 8.93], "N61": [1.53, 4.85, 10.35], "Si69": [2.92, 4.5, 0.34], "Si74": [6.76, 5.83, 10.13], "Si80": [7.75, 0.13, 2.4], "Si86": [4.77, 8.04, 3.48], "Si102": [8.78, 2.48, 2.52], "Si107": [6.51, 8.71, 0.91], "Re112": [4.74, 6.16, 1.74]}}, {"charge": "0", "unpaired_electrons": 1, "carriers": "on or beside the defect", "lowest_of_the_charges_tried_at_fermi_levels": "unknown, as one charge has no reliable energy", "formation_energy_in_r2scan_ev": 5.19, "bonds_of_the_added_Re": "N at 1.86, N at 1.93, N at 1.94, N at 2.15 Å", "atoms_with_most_spin": [{"atom": "Re112", "spin": 0.75}], "unpaired_electrons_tried_in_either_method": [1, 3], "starts": {"HSE06": 1, "r²SCAN": 12}, "largest_force_ev_per_angstrom": 0.042, "relaxed_positions_of_atoms_that_moved_over_0.15_angstrom": {"N10": [5.5, 8.93, 4.72], "N22": [3.84, 6.01, 0.14], "N24": [8.15, 9.76, 3.34], "N27": [6.06, 10.39, 1.44], "N33": [8.31, 5.18, 9.86], "N39": [6.33, 5.38, 1.15], "N40": [5.82, 7.82, 2.18], "N45": [6.3, 7.49, 10.22], "N51": [7.38, 1.67, 3.18], "N55": [5.84, 4.98, 8.92], "N61": [1.53, 4.85, 10.35], "Si69": [2.96, 4.53, 0.33], "Si74": [6.73, 5.82, 10.16], "Si78": [8.44, 3.62, 10.59], "Si80": [7.74, 0.14, 2.4], "Si86": [4.83, 8.01, 3.5], "Si102": [8.78, 2.48, 2.52], "Si107": [6.53, 8.72, 0.92], "Re112": [4.73, 6.27, 1.75]}}, {"charge": "−1", "unpaired_electrons": 0, "carriers": "on or beside the defect", "lowest_of_the_charges_tried_at_fermi_levels": "unknown, as one charge has no reliable energy", "formation_energy_in_r2scan_ev": 6.26, "correction_included_in_hse06_ev": -0.09, "bonds_of_the_added_Re": "N at 1.91, N at 2.00, N at 2.05, N at 2.18, N at 2.50, N at 2.52, Si at 2.62 Å", "unpaired_electrons_tried_in_either_method": [0, 2, 4], "starts": {"HSE06": 1, "r²SCAN": 20}, "largest_force_ev_per_angstrom": 0.04, "relaxed_positions_of_atoms_that_moved_over_0.15_angstrom": {"N4": [8.97, 0.91, 1.6], "N5": [2.98, 4.24, 1.94], "N7": [0.74, 6.05, 2.18], "N10": [5.54, 9.0, 4.74], "N11": [-0.07, 5.33, 8.09], "N14": [3.15, 8.03, 3.05], "N22": [3.86, 6.1, 0.11], "N24": [8.15, 9.71, 3.36], "N27": [6.0, 10.31, 1.46], "N30": [10.21, 2.55, 3.37], "N33": [8.24, 5.18, 9.98], "N36": [2.0, 5.72, 4.52], "N39": [6.17, 5.32, 1.23], "N40": [5.81, 7.73, 2.16], "N42": [8.39, 3.84, 1.72], "N43": [3.32, 7.9, 6.0], "N45": [6.28, 7.46, 10.21], "N51": [7.32, 1.56, 3.19], "N54": [7.14, 10.66, 5.89], "N55": [5.83, 4.94, 8.93], "N60": [4.6, 6.37, 4.08], "N64": [9.39, 1.27, 5.66], "Si69": [3.07, 4.59, 0.23], "Si74": [6.62, 5.77, 10.26], "Si76": [2.17, 5.46, 2.84], "Si78": [8.4, 3.59, 10.63], "Si80": [7.7, 0.05, 2.39], "Si86": [4.95, 8.04, 3.52], "Si92": [7.31, 9.36, 4.88], "Si94": [9.45, 6.11, 9.12], "Si98": [4.22, 9.43, 5.82], "Si100": [0.59, 5.53, 5.63], "Si102": [8.7, 2.37, 2.53], "Si106": [3.06, 7.03, 4.58], "Si107": [6.48, 8.65, 0.92], "Si108": [1.45, 4.95, 8.64], "Re112": [4.48, 6.26, 1.91]}}]}